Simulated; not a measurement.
{"material": "amorphous B₀.₈Ta₀.₂O₁.₇ on Ga₂AsP", "family": "amorphous insulators on silicon, germanium and other cubic channels", "design": {"channel": "Ga2AsP", "host": "B", "guest": "Ta", "share": 0.2, "nitrogen": 0}, "what": "one periodic stack of amorphous B₀.₈Ta₀.₂O₁.₇ and Ga₂AsP(001), with two interfaces", "formula": "Ga48Ta11As20B43O104P20", "method": "A stack is periodic, with two abrupt interfaces on Ga₂AsP(001), and has no native oxide, interlayer, hydrogen or fixed charge. Both of the channel's faces end in Ga. The insulator has just enough extra anions to take the electrons of the faces' cut bonds. The channel is an unstrained, ordered cell of eight atoms, and not a random alloy. The insulator was melted and quenched between the faces by the learned potential PET-MAD, with every mass set to 25 u, under restraints that keep the channel whole, its back bonds free of anions, the anions apart and the film unpolarised. Then r²SCAN relaxed it for up to about eight steps at one k-point, with the channel's inner planes held, and lined up the two sides by the potentials at their atoms. The insulator's edges are medians over 6 cells of the glass alone, which PET-MAD quenched and r²SCAN relaxed. They are from PBE0 with 1/ε∞ of exact exchange, in one snapshot of PET-MAD's zero-point and 300 K vibrations. The channel's edges are HSE06's at r²SCAN's lattice, with the valence edge raised as spin–orbit coupling raises r²SCAN's. The code is our DFT code, but for the channel's lattice and spin–orbit shift and the glass's ε∞, which are VASP's.", "check_against_measurements": {"summary": "This method failed its check, against internal photoemission from one group on 12 channels and photoemission from seven groups on silicon. Between channels, a change in the insulator's conduction edge over the channel's valence edge was 0.68 eV off (root mean square), where 0.5 was allowed and predicting no change gives 0.70. A change of insulator was 0.69 eV off for electrons, against 0.64, and 0.87 for holes, against 0.92. Without silica, both were about twice as far off as predicting no change. Against internal photoemission, the conduction edges of insulators other than silica lay 0.5 eV too low on silicon, on average, and 0.5 eV too high on germanium. Barriers for holes were 0.7 eV too high on average, and Al₂O₃'s and HfO₂'s on silicon 0.9 to 2.3 eV too high. Nine of the alloy channels weren't compared, SiGe among them. The channel's gap, which the barrier for electrons subtracts, is unchecked, as are the density, the permittivity and the bonds.", "properties": {}}, "caveats": ["The potential feels no long-range field, and it sets where the ions near the interface end up, and so the interface's dipole. Melting eight pairs again in r²SCAN moved their mean barriers by up to 0.7 eV, and the standard errors leave that out.", "A stack has a gap if r²SCAN gives it over 0.3 eV at its one k-point. The others are averaged in, and the mean is unsound if they are the majority.", "By our own rule, a cell is partly crystallised if its cations' strongest Bragg peak is over half a perfect crystal's. Glassy ones have 0.15 to 0.4 of it, and some lie between.", "The hybrid's gaps of these glasses can miss those of real films by about 2 eV either way. Silica's is 9.9 eV against a measured 8.9 (Afanas'ev and Stesmans, 2000)."], "this_stack": {"electron_barrier_ev": 2.352, "hole_barrier_ev": 3.36, "r2scan_gap_at_one_k_point_ev": 2.079}, "mean_of_all_stacks": {"electron_barrier_ev": 1.76, "hole_barrier_ev": 3.953, "percent_with_a_gap": 100.0}, "partly_crystallised": false, "strongest_bragg_peak_of_the_cations": 0.156, "mean_atom_of_the_channel_faces": {"bonds_to_insulator_anions": 2.125, "bonds_to_insulator_cations": 0.062, "bonds_along_the_face": 0.0, "share_with_under_four_bonds": 0.0}, "largest_force_left_ev_angstrom": 0.153, "quench_ps": 13.8, "structure_from_learned_potential": {"lattice_angstrom": [[11.115, 0.0, 0.0], [0.0, 11.115, 0.0], [0.0, 0.0, 33.209]], "sites_fractional": [["Ga", 0.0289, 0.0079, 0.4098], ["Ga", 0.2346, 0.2551, 0.4249], ["Ga", 0.0423, 0.5474, 0.4257], ["Ga", 0.2559, 0.756, 0.4163], ["Ga", 0.4865, 0.9782, 0.4225], ["Ga", 0.7405, 0.2603, 0.4187], ["Ga", 0.5155, 0.5042, 0.4185], ["Ga", 0.7481, 0.7489, 0.4124], ["P", 0.1259, 0.3888, 0.3815], ["As", 0.374, 0.1295, 0.3825], ["P", 0.1448, 0.8805, 0.3716], ["As", 0.3771, 0.6211, 0.3767], ["P", 0.6263, 0.3793, 0.3749], ["As", 0.8772, 0.131, 0.3782], ["P", 0.6224, 0.8802, 0.3759], ["As", 0.8901, 0.6273, 0.3781], ["Ga", 0.0057, 0.2572, 0.3369], ["Ga", 0.2578, 0.0128, 0.3334], ["Ga", 0.0104, 0.7551, 0.3342], ["Ga", 0.2459, 0.4995, 0.3353], ["Ga", 0.5039, 0.2498, 0.3365], ["Ga", 0.7486, 0.0054, 0.3355], ["Ga", 0.5044, 0.7503, 0.335], ["Ga", 0.7502, 0.5027, 0.3352], ["P", 0.125, 0.125, 0.2929], ["As", 0.375, 0.375, 0.2929], ["P", 0.125, 0.625, 0.2929], ["As", 0.375, 0.875, 0.2929], ["P", 0.625, 0.125, 0.2929], ["As", 0.875, 0.375, 0.2929], ["P", 0.625, 0.625, 0.2929], ["As", 0.875, 0.875, 0.2929], ["Ga", 0.0044, 0.0, 0.251], ["Ga", 0.2456, 0.25, 0.251], ["Ga", 0.0044, 0.5, 0.251], ["Ga", 0.2456, 0.75, 0.251], ["Ga", 0.5044, 0.0, 0.251], ["Ga", 0.7456, 0.25, 0.251], ["Ga", 0.5044, 0.5, 0.251], ["Ga", 0.7456, 0.75, 0.251], ["P", 0.125, 0.375, 0.2092], ["As", 0.375, 0.125, 0.2092], ["P", 0.125, 0.875, 0.2092], ["As", 0.375, 0.625, 0.2092], ["P", 0.625, 0.375, 0.2092], ["As", 0.875, 0.125, 0.2092], ["P", 0.625, 0.875, 0.2092], ["As", 0.875, 0.625, 0.2092], ["Ga", 0.0044, 0.25, 0.1674], ["Ga", 0.2456, 0.0, 0.1674], ["Ga", 0.0044, 0.75, 0.1674], ["Ga", 0.2456, 0.5, 0.1674], ["Ga", 0.5044, 0.25, 0.1674], ["Ga", 0.7456, 0.0, 0.1674], ["Ga", 0.5044, 0.75, 0.1674], ["Ga", 0.7456, 0.5, 0.1674], ["P", 0.125, 0.125, 0.1255], ["As", 0.375, 0.375, 0.1255], ["P", 0.125, 0.625, 0.1255], ["As", 0.375, 0.875, 0.1255], ["P", 0.625, 0.125, 0.1255], ["As", 0.875, 0.375, 0.1255], ["P", 0.625, 0.625, 0.1255], ["As", 0.875, 0.875, 0.1255], ["Ga", 0.008, 0.0007, 0.0838], ["Ga", 0.2467, 0.2428, 0.0835], ["Ga", 0.01, 0.497, 0.0849], ["Ga", 0.2466, 0.7486, 0.082], ["Ga", 0.512, 0.9943, 0.0839], ["Ga", 0.7455, 0.2455, 0.0851], ["Ga", 0.5039, 0.5038, 0.0845], ["Ga", 0.7427, 0.75, 0.0842], ["P", 0.1243, 0.3706, 0.0408], ["As", 0.3735, 0.1079, 0.0446], ["P", 0.1227, 0.8749, 0.0429], ["As", 0.3809, 0.623, 0.0382], ["P", 0.6232, 0.3724, 0.0476], ["As", 0.8729, 0.1223, 0.0418], ["P", 0.6317, 0.8725, 0.0383], ["As", 0.8766, 0.6225, 0.0465], ["Ga", 0.9732, 0.271, 0.0015], ["Ga", 0.2523, 0.984, 0.9964], ["Ga", 0.9984, 0.7366, 0.001], ["Ga", 0.2719, 0.4681, 0.0004], ["Ga", 0.4965, 0.2498, 0.0101], ["Ga", 0.7826, 0.9755, 0.9964], ["Ga", 0.4935, 0.7677, 0.9947], ["Ga", 0.7515, 0.489, 0.0088], ["O", 0.5194, 0.0165, 0.4745], ["O", 0.7908, 0.3628, 0.8497], ["B", 0.9863, 0.5501, 0.5099], ["O", 0.5116, 0.0647, 0.9276], ["O", 0.1417, 0.2339, 0.8999], ["B", 0.0466, 0.8559, 0.8746], ["B", 0.0003, 0.8512, 0.6714], ["B", 0.775, 0.4662, 0.8287], ["O", 0.2595, 0.1206, 0.9617], ["O", 0.6428, 0.2261, 0.8716], ["O", 0.0828, 0.8469, 0.6413], ["B", 0.3591, 0.5459, 0.5523], ["B", 0.7955, 0.7782, 0.6896], ["B", 0.6323, 0.6578, 0.6527], ["B", 0.9442, 0.034, 0.53], ["O", 0.6255, 0.6249, 0.4335], ["O", 0.8496, 0.4818, 0.7964], ["B", 0.8011, 0.1889, 0.7784], ["O", 0.238, 0.4617, 0.8764], ["O", 0.2556, 0.9172, 0.6104], ["B", 0.8928, 0.8352, 0.7572], ["O", 0.3785, 0.8395, 0.5194], ["Ta", 0.2995, 0.0608, 0.7875], ["O", 0.1261, 0.9047, 0.9523], ["O", 0.1694, 0.8182, 0.8802], ["O", 0.5908, 0.725, 0.8572], ["B", 0.19, 0.9072, 0.6442], ["B", 0.217, 0.5836, 0.7023], ["O", 0.9499, 0.9099, 0.5284], ["O", 0.6906, 0.5517, 0.8366], ["B", 0.0273, 0.5559, 0.7344], ["O", 0.3589, 0.7908, 0.8469], ["O", 0.2233, 0.9573, 0.6807], ["O", 0.6429, 0.5447, 0.6674], ["Ta", 0.368, 0.2578, 0.639], ["O", 0.6862, 0.7506, 0.6743], ["B", 0.621, 0.7084, 0.465], ["B", 0.9046, 0.3463, 0.4774], ["B", 0.4507, 0.2044, 0.7274], ["O", 0.7018, 0.5617, 0.752], ["O", 0.9044, 0.5497, 0.7311], ["B", 0.6098, 0.0796, 0.9535], ["O", 0.9866, 0.4935, 0.5456], ["B", 0.6633, 0.2723, 0.7262], ["O", 0.0853, 0.5129, 0.7679], ["O", 0.4555, 0.4444, 0.4639], ["Ta", 0.2188, 0.4744, 0.6247], ["Ta", 0.2809, 0.2658, 0.9359], ["B", 0.8231, 0.5294, 0.76], ["O", 0.5517, 0.7288, 0.9455], ["Ta", 0.23, 0.7527, 0.9412], ["O", 0.8724, 0.0872, 0.5566], ["B", 0.4277, 0.8043, 0.4842], ["O", 0.7677, 0.3258, 0.9196], ["B", 0.5618, 0.587, 0.5893], ["O", 0.1474, 0.0997, 0.8197], ["O", 0.55, 0.971, 0.8554], ["O", 0.5673, 0.6785, 0.6178], ["O", 0.8061, 0.3643, 0.4532], ["O", 0.3205, 0.4887, 0.5178], ["O", 0.5014, 0.3508, 0.6322], ["O", 0.4069, 0.9334, 0.7865], ["O", 0.5565, 0.24, 0.7445], ["B", 0.6195, 0.6309, 0.7655], ["O", 0.6494, 0.501, 0.5908], ["O", 0.8495, 0.4196, 0.6421], ["O", 0.9234, 0.8893, 0.9758], ["O", 0.0523, 0.4661, 0.6281], ["O", 0.0168, 0.0945, 0.503], ["O", 0.1752, 0.7684, 0.8094], ["O", 0.3081, 0.617, 0.9215], ["Ta", 0.7076, 0.1372, 0.562], ["B", 0.7331, 0.3061, 0.8808], ["O", 0.3489, 0.1097, 0.61], ["Ta", 0.0355, 0.212, 0.8342], ["O", 0.9877, 0.6724, 0.5097], ["O", 0.6087, 0.1673, 0.9816], ["O", 0.7275, 0.096, 0.7903], ["B", 0.0552, 0.7978, 0.8052], ["O", 0.6278, 0.0193, 0.5827], ["B", 0.2139, 0.5245, 0.9124], ["O", 0.3751, 0.3368, 0.9826], ["O", 0.1025, 0.601, 0.9127], ["O", 0.8846, 0.3245, 0.5187], ["O", 0.6358, 0.146, 0.4368], ["O", 0.98, 0.4867, 0.4743], ["O", 0.9154, 0.2006, 0.7958], ["B", 0.6467, 0.6222, 0.8678], ["O", 0.2683, 0.3388, 0.4703], ["O", 0.938, 0.6495, 0.9553], ["O", 0.0308, 0.9081, 0.7075], ["O", 0.8896, 0.8052, 0.6645], ["O", 0.9655, 0.8922, 0.4446], ["O", 0.6651, 0.5855, 0.9063], ["O", 0.4756, 0.5765, 0.5598], ["B", 0.3503, 0.4234, 0.4837], ["O", 0.5202, 0.7258, 0.487], ["O", 0.9999, 0.1976, 0.9531], ["O", 0.276, 0.5552, 0.738], ["O", 0.2109, 0.4367, 0.9466], ["B", 0.2023, 0.4417, 0.8383], ["O", 0.9531, 0.169, 0.8828], ["O", 0.2595, 0.356, 0.6687], ["O", 0.1084, 0.3615, 0.8304], ["O", 0.271, 0.5903, 0.6662], ["O", 0.7208, 0.7789, 0.4664], ["B", 0.9904, 0.5737, 0.9296], ["O", 0.4271, 0.1838, 0.6889], ["Ta", 0.0343, 0.8217, 0.4894], ["O", 0.1278, 0.1198, 0.4426], ["O", 0.3581, 0.1813, 0.7557], ["O", 0.6497, 0.5679, 0.9767], ["B", 0.0445, 0.1656, 0.4715], ["O", 0.8132, 0.7858, 0.7308], ["O", 0.7046, 0.0039, 0.9499], ["B", 0.2843, 0.9157, 0.5243], ["B", 0.303, 0.0144, 0.5905], ["B", 0.03, 0.2002, 0.9143], ["B", 0.2413, 0.7893, 0.8437], ["O", 0.8619, 0.3893, 0.9792], ["B", 0.854, 0.3967, 0.9368], ["B", 0.6228, 0.6301, 0.9429], ["O", 0.2811, 0.3424, 0.5954], ["Ta", 0.5064, 0.1246, 0.8747], ["B", 0.9401, 0.3785, 0.5498], ["O", 0.9977, 0.2715, 0.4608], ["O", 0.9734, 0.8931, 0.9048], ["O", 0.9451, 0.3283, 0.5868], ["B", 0.0044, 0.9024, 0.9446], ["O", 0.0927, 0.6023, 0.7037], ["O", 0.346, 0.8487, 0.9712], ["O", 0.9914, 0.7706, 0.7719], ["O", 0.2721, 0.5729, 0.581], ["O", 0.1833, 0.8885, 0.5012], ["O", 0.6993, 0.2612, 0.6], ["B", 0.9475, 0.4045, 0.6198], ["O", 0.3771, 0.1208, 0.8373], ["O", 0.7665, 0.2703, 0.7509], ["O", 0.1607, 0.6814, 0.9848], ["O", 0.2897, 0.0113, 0.5491], ["O", 0.5357, 0.6959, 0.7778], ["Ta", 0.6757, 0.3966, 0.637], ["O", 0.9336, 0.4674, 0.9164], ["O", 0.9986, 0.8509, 0.8376], ["O", 0.6741, 0.3092, 0.6886], ["O", 0.1286, 0.6863, 0.4454], ["Ta", 0.5207, 0.8385, 0.821], ["B", 0.2088, 0.5204, 0.7703], ["B", 0.6004, 0.1093, 0.4745], ["O", 0.6623, 0.8928, 0.7931], ["B", 0.147, 0.9524, 0.7132], ["O", 0.864, 0.9416, 0.7757], ["O", 0.1845, 0.9896, 0.7501], ["O", 0.6439, 0.1613, 0.5087], ["B", 0.7496, 0.9754, 0.7863], ["O", 0.2612, 0.4928, 0.8066], ["O", 0.4036, 0.2561, 0.9006], ["O", 0.3797, 0.8412, 0.446]]}, "structure_after_r2scan": {"lattice_angstrom": [[11.115, 0.0, 0.0], [0.0, 11.115, 0.0], [0.0, 0.0, 33.209]], "sites_fractional": [["Ga", 0.0283, 0.0049, 0.4077], ["Ga", 0.2387, 0.2462, 0.421], ["Ga", 0.0439, 0.5381, 0.4238], ["Ga", 0.2588, 0.7534, 0.4156], ["Ga", 0.4925, 0.9731, 0.422], ["Ga", 0.7413, 0.256, 0.4196], ["Ga", 0.5184, 0.5024, 0.4176], ["Ga", 0.7515, 0.7478, 0.4111], ["P", 0.1289, 0.384, 0.3798], ["As", 0.3796, 0.1232, 0.3814], ["P", 0.146, 0.8768, 0.3709], ["As", 0.3783, 0.6182, 0.3761], ["P", 0.6283, 0.3755, 0.3749], ["As", 0.8764, 0.1296, 0.3778], ["P", 0.6251, 0.8775, 0.3749], ["As", 0.8914, 0.6235, 0.3778], ["Ga", 0.0054, 0.2555, 0.3366], ["Ga", 0.2577, 0.0116, 0.3331], ["Ga", 0.0097, 0.7529, 0.3341], ["Ga", 0.2459, 0.4992, 0.3346], ["Ga", 0.505, 0.2488, 0.3361], ["Ga", 0.7486, 0.0052, 0.335], ["Ga", 0.5044, 0.749, 0.3347], ["Ga", 0.7499, 0.5017, 0.3354], ["P", 0.125, 0.125, 0.2929], ["As", 0.375, 0.375, 0.2929], ["P", 0.125, 0.625, 0.2929], ["As", 0.375, 0.875, 0.2929], ["P", 0.625, 0.125, 0.2929], ["As", 0.875, 0.375, 0.2929], ["P", 0.625, 0.625, 0.2929], ["As", 0.875, 0.875, 0.2929], ["Ga", 0.0044, 0.0, 0.251], ["Ga", 0.2456, 0.25, 0.251], ["Ga", 0.0044, 0.5, 0.251], ["Ga", 0.2456, 0.75, 0.251], ["Ga", 0.5044, 0.0, 0.251], ["Ga", 0.7456, 0.25, 0.251], ["Ga", 0.5044, 0.5, 0.251], ["Ga", 0.7456, 0.75, 0.251], ["P", 0.125, 0.375, 0.2092], ["As", 0.375, 0.125, 0.2092], ["P", 0.125, 0.875, 0.2092], ["As", 0.375, 0.625, 0.2092], ["P", 0.625, 0.375, 0.2092], ["As", 0.875, 0.125, 0.2092], ["P", 0.625, 0.875, 0.2092], ["As", 0.875, 0.625, 0.2092], ["Ga", 0.0044, 0.25, 0.1674], ["Ga", 0.2456, 0.0, 0.1674], ["Ga", 0.0044, 0.75, 0.1674], ["Ga", 0.2456, 0.5, 0.1674], ["Ga", 0.5044, 0.25, 0.1674], ["Ga", 0.7456, 0.0, 0.1674], ["Ga", 0.5044, 0.75, 0.1674], ["Ga", 0.7456, 0.5, 0.1674], ["P", 0.125, 0.125, 0.1255], ["As", 0.375, 0.375, 0.1255], ["P", 0.125, 0.625, 0.1255], ["As", 0.375, 0.875, 0.1255], ["P", 0.625, 0.125, 0.1255], ["As", 0.875, 0.375, 0.1255], ["P", 0.625, 0.625, 0.1255], ["As", 0.875, 0.875, 0.1255], ["Ga", 0.0034, 0.0039, 0.0827], ["Ga", 0.2401, 0.249, 0.0833], ["Ga", 0.0034, 0.5022, 0.0852], ["Ga", 0.2451, 0.7483, 0.0816], ["Ga", 0.5086, 0.9975, 0.0843], ["Ga", 0.743, 0.2469, 0.0836], ["Ga", 0.5024, 0.5052, 0.0848], ["Ga", 0.7382, 0.7531, 0.0843], ["P", 0.1145, 0.3767, 0.0404], ["As", 0.3713, 0.1151, 0.0451], ["P", 0.1191, 0.8758, 0.0409], ["As", 0.3758, 0.6181, 0.0383], ["P", 0.6157, 0.3736, 0.0459], ["As", 0.8664, 0.1222, 0.0383], ["P", 0.6209, 0.8736, 0.0382], ["As", 0.8673, 0.6237, 0.0459], ["Ga", 0.9635, 0.28, 0.0006], ["Ga", 0.2584, 0.9875, 0.9993], ["Ga", 0.9889, 0.743, 0.0013], ["Ga", 0.2473, 0.4824, 0.9966], ["Ga", 0.4831, 0.2588, 0.0066], ["Ga", 0.759, 0.9777, 0.9947], ["Ga", 0.4804, 0.7657, 0.9959], ["Ga", 0.7405, 0.4933, 0.0069], ["O", 0.525, 0.0058, 0.4744], ["O", 0.7525, 0.4063, 0.8489], ["B", 0.9753, 0.5472, 0.5073], ["O", 0.5051, 0.0878, 0.9207], ["O", 0.1291, 0.2283, 0.8903], ["B", 0.0012, 0.8596, 0.8697], ["B", 0.9815, 0.8554, 0.665], ["B", 0.7265, 0.4948, 0.8224], ["O", 0.245, 0.1069, 0.9596], ["O", 0.6072, 0.2635, 0.8675], ["O", 0.0672, 0.8455, 0.6357], ["B", 0.3806, 0.512, 0.5499], ["B", 0.774, 0.7802, 0.6811], ["B", 0.6336, 0.6306, 0.6438], ["B", 0.9656, 0.0268, 0.5283], ["O", 0.6281, 0.6238, 0.4319], ["O", 0.7883, 0.4943, 0.7869], ["B", 0.7689, 0.1882, 0.7837], ["O", 0.2013, 0.4694, 0.8707], ["O", 0.2431, 0.9106, 0.6051], ["B", 0.8451, 0.858, 0.7501], ["O", 0.3727, 0.8258, 0.5168], ["Ta", 0.2687, 0.0862, 0.7806], ["O", 0.082, 0.8539, 0.9492], ["O", 0.1239, 0.833, 0.8726], ["O", 0.5388, 0.7435, 0.8567], ["B", 0.1733, 0.9076, 0.6384], ["B", 0.1631, 0.6049, 0.6969], ["O", 0.9735, 0.9034, 0.5259], ["O", 0.6461, 0.5855, 0.8288], ["B", 0.9722, 0.5813, 0.7284], ["O", 0.3096, 0.8087, 0.8393], ["O", 0.2023, 0.9673, 0.6736], ["O", 0.639, 0.5186, 0.6604], ["Ta", 0.3786, 0.2409, 0.6306], ["O", 0.6753, 0.7283, 0.6652], ["B", 0.6255, 0.7056, 0.4641], ["B", 0.9141, 0.3437, 0.475], ["B", 0.4307, 0.2018, 0.7207], ["O", 0.6469, 0.5942, 0.7448], ["O", 0.8489, 0.5771, 0.7243], ["B", 0.5961, 0.0926, 0.9489], ["O", 0.9703, 0.4974, 0.5441], ["B", 0.6476, 0.2556, 0.7238], ["O", 0.0273, 0.5437, 0.7633], ["O", 0.4555, 0.4377, 0.4616], ["Ta", 0.2312, 0.4642, 0.626], ["Ta", 0.2481, 0.2607, 0.9376], ["B", 0.7655, 0.554, 0.7523], ["O", 0.534, 0.7262, 0.9465], ["Ta", 0.2157, 0.7436, 0.9426], ["O", 0.8947, 0.0761, 0.5561], ["B", 0.4317, 0.795, 0.4828], ["O", 0.7416, 0.3439, 0.9169], ["B", 0.5856, 0.547, 0.5806], ["O", 0.1187, 0.1081, 0.815], ["O", 0.4981, 0.9918, 0.8513], ["O", 0.5809, 0.6441, 0.6064], ["O", 0.8132, 0.3635, 0.4511], ["O", 0.3226, 0.4619, 0.5175], ["O", 0.516, 0.3145, 0.6165], ["O", 0.3712, 0.9577, 0.7816], ["O", 0.5361, 0.2297, 0.74], ["B", 0.5639, 0.6555, 0.7615], ["O", 0.677, 0.4653, 0.5851], ["O", 0.8581, 0.3958, 0.6432], ["O", 0.8915, 0.8833, 0.9745], ["O", 0.0642, 0.4368, 0.6324], ["O", 0.0299, 0.0929, 0.5007], ["O", 0.1258, 0.7923, 0.8016], ["O", 0.2905, 0.6179, 0.9155], ["Ta", 0.7271, 0.1081, 0.5624], ["B", 0.6993, 0.3399, 0.8783], ["O", 0.3592, 0.0914, 0.6014], ["Ta", 0.0141, 0.2195, 0.8359], ["O", 0.9679, 0.6677, 0.5028], ["O", 0.5956, 0.1771, 0.9785], ["O", 0.6891, 0.1036, 0.7989], ["B", 0.0039, 0.8134, 0.7994], ["O", 0.6603, 0.9802, 0.5812], ["B", 0.1931, 0.5279, 0.9078], ["O", 0.3491, 0.3342, 0.9811], ["O", 0.0847, 0.6094, 0.9121], ["O", 0.8952, 0.3162, 0.5162], ["O", 0.6377, 0.1412, 0.4381], ["O", 0.9862, 0.4761, 0.4731], ["O", 0.8768, 0.2073, 0.8039], ["B", 0.6026, 0.6427, 0.8633], ["O", 0.2737, 0.3217, 0.4674], ["O", 0.9274, 0.6488, 0.9578], ["O", 0.0081, 0.9217, 0.6997], ["O", 0.8733, 0.8035, 0.6581], ["O", 0.9585, 0.8876, 0.4412], ["O", 0.6308, 0.5947, 0.8996], ["O", 0.502, 0.5269, 0.5508], ["B", 0.3534, 0.4065, 0.4814], ["O", 0.5264, 0.7203, 0.4872], ["O", 0.0379, 0.2344, 0.9523], ["O", 0.219, 0.5815, 0.7336], ["O", 0.1935, 0.4393, 0.9419], ["B", 0.1607, 0.4588, 0.833], ["O", 0.9281, 0.191, 0.8876], ["O", 0.3189, 0.3785, 0.6648], ["O", 0.0759, 0.3697, 0.8239], ["O", 0.2237, 0.6059, 0.6622], ["O", 0.7239, 0.7781, 0.4648], ["B", 0.9746, 0.5785, 0.9295], ["O", 0.4193, 0.1683, 0.6823], ["Ta", 0.034, 0.811, 0.4833], ["O", 0.1314, 0.1136, 0.4385], ["O", 0.3289, 0.2005, 0.7457], ["O", 0.6484, 0.5581, 0.9687], ["B", 0.0522, 0.1616, 0.4684], ["O", 0.7719, 0.8169, 0.7208], ["O", 0.6855, 0.0094, 0.9477], ["B", 0.2782, 0.9036, 0.5173], ["B", 0.2975, 0.0015, 0.5839], ["B", 0.0233, 0.2158, 0.9121], ["B", 0.1905, 0.8091, 0.8368], ["O", 0.8482, 0.3883, 0.9766], ["B", 0.8335, 0.4058, 0.9347], ["B", 0.6046, 0.6292, 0.9392], ["O", 0.2564, 0.3126, 0.5974], ["Ta", 0.4763, 0.1542, 0.8689], ["B", 0.9393, 0.3765, 0.5481], ["O", 0.0028, 0.2655, 0.4569], ["O", 0.9312, 0.894, 0.9017], ["O", 0.9516, 0.3251, 0.5844], ["B", 0.9633, 0.8807, 0.9409], ["O", 0.0387, 0.6212, 0.6969], ["O", 0.3298, 0.8483, 0.971], ["O", 0.9415, 0.792, 0.765], ["O", 0.3107, 0.5439, 0.5828], ["O", 0.1873, 0.8795, 0.4897], ["O", 0.7231, 0.222, 0.6037], ["B", 0.958, 0.3874, 0.6203], ["O", 0.3567, 0.1595, 0.8274], ["O", 0.7461, 0.2518, 0.7501], ["O", 0.1674, 0.6551, 0.986], ["O", 0.2761, 0.9977, 0.5427], ["O", 0.4781, 0.7159, 0.7748], ["Ta", 0.6887, 0.3679, 0.6338], ["O", 0.9145, 0.4769, 0.9149], ["O", 0.9447, 0.8522, 0.8335], ["O", 0.6652, 0.289, 0.6859], ["O", 0.1293, 0.6786, 0.4429], ["Ta", 0.4727, 0.8565, 0.8191], ["B", 0.1508, 0.5513, 0.766], ["B", 0.608, 0.097, 0.4756], ["O", 0.6222, 0.8993, 0.7924], ["B", 0.1228, 0.9692, 0.7055], ["O", 0.8152, 0.9625, 0.7697], ["O", 0.1572, 0.0164, 0.7414], ["O", 0.6583, 0.1396, 0.5102], ["B", 0.706, 0.9862, 0.7871], ["O", 0.2046, 0.5269, 0.8023], ["O", 0.3645, 0.2578, 0.8995], ["O", 0.3902, 0.8317, 0.4438]]}, "definitions": "The barrier for holes is the channel's valence edge less the insulator's, and that for electrons is the insulator's conduction edge less the channel's. By our own rule, the glass's valence edge passes over one filled level for every 20 anions, which in oxides usually puts it 0.2 to 0.7 eV under the highest, and with nitrogen can put it further. Its conduction edge passes over up to as many empty levels that are spread over fewer than ten atoms.", "run_times": ["r²SCAN and HSE06 on the channel's crystal in our DFT code (8 atoms): 49 s on 16 vCPUs (AMD EPYC).", "melt, quench and vibrations of the glass with PET-MAD, 6 runs (119 atoms): 3,123 to 4,122 s each on 4 vCPUs (AMD EPYC).", "r²SCAN relaxation of the glass in our DFT code, 6 runs (119 atoms): 272 to 992 s each on 16 vCPUs (AMD EPYC, Intel Xeon).", "levels of the glass in our DFT code, once with HSE06 and twice with dielectric-dependent PBE0, 6 runs (119 atoms): 239 to 774 s each on 16 vCPUs (AMD EPYC, Intel Xeon).", "melt and quench of the insulator on the channel with PET-MAD, 10 runs (246 atoms): 1,328 to 1,884 s each on 16 vCPUs (AMD EPYC).", "r²SCAN relaxation of the stack in our DFT code, 10 runs (246 atoms): 226 to 815 s each on 16 vCPUs (AMD EPYC, Intel Xeon)."]}